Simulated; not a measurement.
{"formula": "GeSi3", "space_group": "P-4m2", "property": "a dopant's or impurity's charge states, levels and formation energy", "of": {"defect": "Ta on Si's site", "site": ["Si", "2g", 0, 0.5, 0.2549]}, "series": ["Guests on Si's site in GeSi3 (P-4m2)", "Ta on Si's site in different crystals"], "results": {"r²SCAN": {"method": {"name": "r²SCAN supercell at one k-point, searched from several starting structures in PBEsol, corrected for its size, and set against HSE06's band edges, with the energies of the states that are stable or nearly so from a larger supercell of 96 atoms at four k-points", "program": "VASP 6.6.1 for the supercells and the alignment of the band edges, and our DFT code for the host's permittivities, gap in HSE06 and competing phases, with our own scripts for the search, the relaxations and the size correction", "known_error": "As it's run here, against 33 measured levels of 4d and 5d metals on a site (21 in Si or Ge), this method was 0.18 eV off on average, or 14% of the gap (35% at worst), and mostly too high, where guessing mid-gap is 26% off. Any that it didn't find in the gap (5) count as at its edge. That passed our mark. For impurities of all sorts it missed our pass mark in Ge, since it lacked over a fifth of the levels and it often mistook the change from one guest to another: 29 levels were 24% of the gap off on average, and mostly too high. The tests of the method as it's run here weren't blind: the calculation, and our rules for which values count, were refined after results on those cases had been seen, though nothing was fitted to them. Formation energies were checked only for 8 interstitial 3d metals in Si, and were 0.43 eV (16%) from measured ones on average, and mostly too low.", "formation_energies": "They are VASP's, all shifted by under 0.01 eV, which is our DFT code's difference from it on single points at a charge of 0, each with its own elements. That is because VASP's PAW files here are lighter."}, "values": {"host_band_gap_in_HSE06_eV": 0.92, "stable_charges": [1, 0, -1], "transition_levels": [{"charges": "+1/0", "above_valence_band_eV": 0.36, "below_conduction_band_eV": 0.57}, {"charges": "0/-1", "above_valence_band_eV": 0.7, "below_conduction_band_eV": 0.22}], "formation_energy_with_fermi_level_at_valence_band_top_eV": {"+1": 4.35, "0": 4.71, "-1": 5.41, "-2": 7.14}, "formation_energy_with_fermi_level_in_mid_gap_eV": 4.71, "growth_for_these_energies": {"favours_the_defect": "most", "chemical_potentials_from_elements_at_0_K_eV": {"Ta": -1.38, "Si": 0.0}, "in_equilibrium_with": ["the phases into which the crystal would decompose, in its place", "elemental Si", "solid TaSi₂ from the Materials Project"]}, "unpaired_electrons": {"+1": 0, "0": 1, "-1": 2}}, "bader_charges": {"method": "Bader's partition of r²SCAN's density in our DFT code, on VASP's structures and spins, in units of e. They are usually much smaller than formal charges.", "doubt": "For this defect, or for many in silicon, our DFT code warned of the partition, or left some electrons in basins without a nucleus. So all these charges may be far off.", "by_the_cell's_charge": {"+1": {"guest": 1.02, "atom_that_it_replaces": 0.17, "nearest_neighbours": [{"element": "Ge", "count": 2, "mean_charge": -0.39, "in_the_perfect_crystal": -0.37}, {"element": "Si", "count": 2, "mean_charge": -0.25, "in_the_perfect_crystal": 0.05}]}, "0": {"guest": 1.02, "atom_that_it_replaces": 0.17, "nearest_neighbours": [{"element": "Ge", "count": 2, "mean_charge": -0.6, "in_the_perfect_crystal": -0.37}, {"element": "Si", "count": 2, "mean_charge": -0.17, "in_the_perfect_crystal": 0.05}]}, "−1": {"guest": 0.95, "atom_that_it_replaces": 0.17, "nearest_neighbours": [{"element": "Ge", "count": 2, "mean_charge": -0.57, "in_the_perfect_crystal": -0.37}, {"element": "Si", "count": 2, "mean_charge": -0.06, "in_the_perfect_crystal": 0.05}]}}}, "second_code": {"method": "Our DFT code repeated the stable states in r²SCAN as single points on VASP's structures and spins, with its own PAW files and its own energies of the elements. It then searched each for a lower electronic state, with the spin free and the atoms held. The structures, the band edges, any change in a larger supercell and any hydrogen-like estimate are taken from the first calculation, so those aren't checked.", "levels_above_valence_band": {"(+1/0)": {"VASP_eV": 0.36, "dft_eV": 0.34, "difference_as_percent_of_the_gap": -1.8}, "(0/−1)": {"VASP_eV": 0.7, "dft_eV": 0.69, "difference_as_percent_of_the_gap": -1.0}}, "formation_energy_from_the_elements_in_mid_gap": {"VASP_eV": 3.33, "dft_eV": 3.32, "difference_as_percent": -0.1}, "search_by_charge": {"+1": "It found no state more than 0.05 eV lower.", "0": "It found no state more than 0.05 eV lower.", "−1": "It found no state more than 0.05 eV lower."}}, "g0w0": {"method": "Our DFT code ran G₀W₀ from r²SCAN, without spin–orbit coupling, on the host's own cell, with a k-mesh of 4×4×3, and on the defect's closed shells, with the supercell's 48 sites and one k-point. A closed shell's quasiparticle gives the level with the atoms held, and our own code corrects that for the cell's size, taking its charge as a point. VASP's energy of the relaxation that follows is added where an electron leaves, and subtracted where one arrives. A level that takes several electrons at once is the mean of its steps. These levels weren't converged in the cell's size or checked against measurements, and a d or f level can depend strongly on the functional from which G₀W₀ starts.", "host's_gap_eV": 1.05, "levels": {"(+1/0)": {"r²SCAN's_level_as_percent_of_HSE06's_gap": 39, "G₀W₀'s_level_above_its_valence_band_eV": 0.35, "as_percent_of_its_gap": 33, "steps": [{"from_charge": 1, "to_charge": 0, "G₀W₀'s_level_with_the_atoms_held_eV": 0.75, "change_in_a_larger_supercell_eV": 0.11}]}}}}, "HSE06": {"method": {"name": "HSE06 supercell at one k-point, with the atoms relaxed from where r²SCAN left them after a search in PBEsol, and corrected for its size, with r²SCAN's changes of energy in a larger supercell of 96 atoms at four k-points", "program": "Our DFT code, after the semilocal runs in VASP 6.6.1, with our own scripts for the search, the relaxations and the size correction", "known_error": "As it's run here, against 33 measured levels of 4d and 5d metals on a site (21 in Si or Ge), this method was 0.12 eV off on average, or 10% of the gap (32% at worst), and mostly too high, where guessing mid-gap is 26% off. Any that it didn't find in the gap (6) count as at its edge. That passed our mark. For impurities of all sorts it missed our pass mark in Ge, since it lacked over a fifth of the levels and it often mistook the change from one guest to another: 30 levels were 24% of the gap off on average, and mostly too high. The tests of the method as it's run here weren't blind: the calculation, and our rules for which values count, were refined after results on those cases had been seen, though nothing was fitted to them."}, "values": {"host_band_gap_eV": 0.91, "stable_charges": [1, 0, -1], "transition_levels": [{"charges": "+1/0", "above_valence_band_eV": 0.36, "below_conduction_band_eV": 0.55}, {"charges": "0/-1", "above_valence_band_eV": 0.71, "below_conduction_band_eV": 0.21}], "capture_of_a_carrier": {"check_of_the_relaxation_energy": {"method": "r²SCAN in VASP, on its own structures, corrected for each cell's size", "in_the_first_supercell_at_one_k_point_eV": 0.5, "in_96_atoms_with_four_k_points_eV": 0.42, "note": "If the defect's level is nearly degenerate, those four can hide a real Jahn–Teller distortion, and that cell's value may itself be too low."}, "charge_before": 1, "captures": "electron", "zero_phonon_line_eV": 0.55, "relaxation_energy_eV": 0.43, "classical_barrier_to_nonradiative_capture_eV": 0.01, "emission_peak_if_radiative_eV": null, "emission_width_at_300_K_eV": null}}}, "DD-RSH-CAM": {"method": {"name": "DD-RSH-CAM supercell at one k-point, with the atoms relaxed from where r²SCAN left them after a search in PBEsol, and corrected for its size, with r²SCAN's changes of energy in a larger supercell of 96 atoms at four k-points", "program": "Our DFT code, after the semilocal runs in VASP 6.6.1, with our own scripts for the search, the relaxations and the size correction", "known_error": "As it's run here, against 31 measured levels of 4d and 5d metals on a site (21 in Si or Ge), this method was 0.17 eV off on average, or 13% of the gap (32% at worst), and mostly too high, where guessing mid-gap is 25% off. Any that it didn't find in the gap (6) count as at its edge. That passed our mark. It gave no value for 2 more. For impurities of all sorts it missed our pass mark in Ge, since it lacked over a fifth of the levels and it often mistook the change from one guest to another: 30 levels were 23% of the gap off on average, and mostly too high. The tests of the method as it's run here weren't blind: the calculation, and our rules for which values count, were refined after results on those cases had been seen, though nothing was fitted to them."}, "values": {"host_band_gap_eV": 0.86, "stable_charges": [1, 0, -1], "transition_levels": [{"charges": "+1/0", "above_valence_band_eV": 0.47, "below_conduction_band_eV": 0.39}, {"charges": "0/-1", "above_valence_band_eV": 0.64, "below_conduction_band_eV": 0.23}], "capture_of_a_carrier": {"check_of_the_relaxation_energy": {"method": "r²SCAN in VASP, on its own structures, corrected for each cell's size", "in_the_first_supercell_at_one_k_point_eV": 0.05, "in_96_atoms_with_four_k_points_eV": 0.14}, "doubt": "In r²SCAN a larger supercell with four k-points makes the relaxation energy 180% higher. Neither cell's value is known to be right. This capture's own is the first cell's, so it and the distance, Huang–Rhys factor, barrier and emission that go with it can't be trusted. The zero-phonon line doesn't depend on it.", "charge_before": 0, "captures": "hole", "zero_phonon_line_eV": 0.47, "relaxation_energy_eV": 0.26, "mean_phonon_energy_meV": null, "huang_rhys_factor": null, "classical_barrier_to_nonradiative_capture_eV": null, "emission_peak_if_radiative_eV": null, "emission_width_at_300_K_eV": null}}}}, "formation_energy_from_the_elements_in_mid_gap": {"about": "The guest comes from its element at 0 K, and any atom that it replaces returns to its own, so no compound limits their chemical potentials. The Fermi level is in the middle of HSE06's gap, and each method has its own lowest charge there. The elements have r²SCAN's structures and magnetic orders in each method, but for weak moments and moves worth under 0.05 eV, and any change that r²SCAN found in a larger supercell is added in each. Unless it's noted otherwise, the r²SCAN and rev-vdW-DF2 values are VASP's, shifted by our DFT code's difference from it on single points in r²SCAN. The HSE06 value comes from the same code and supercells as its levels, with no dispersion forces. The rev-vdW-DF2 value comes from single points in VASP on r²SCAN's structures and spins, at each charge within 0.5 eV of the lowest in r²SCAN. HSE06's and rev-vdW-DF2's formation energies haven't been checked against measurements. The charge in mid-gap is 0 in r²SCAN, 0 in HSE06, +1 in rev-vdW-DF2. HSE06's value rests on elemental Ta, and a hybrid is poorly suited to a metal with partly filled d bands.", "r²SCAN": {"program": "VASP, shifted towards our DFT code", "charge": 0, "energy_eV": 3.32}, "HSE06": {"program": "our DFT code", "charge": 0, "energy_eV": 3.46, "by_charge_with_fermi_level_at_valence_band_top_eV": {"+1": 3.1, "0": 3.46, "−1": 4.16}}, "rev-vdW-DF2": {"program": "VASP, shifted towards our DFT code", "charge": 1, "energy_eV": 3.28}, "agreement": {"on_the_sign": "they agree", "spread_eV": 0.18, "spread_as_percent_of_the_mean_size": 5}}, "explaining_quantities": {"about": "These are for the first supercell, and the charges that came out stable, except those whose energy is only an estimate. Each functional relaxes from the last one's structure, and stops once it's predicted to gain under 8 meV more (16 in r²SCAN, after its first step), so distances may be a few hundredths of an Å off its own minimum, or still the last one's. One k-point can split bonds that should be equal, by as much as 6% for a soft centre in a narrow gap, and so a splitting of that size doesn't show a real distortion. A guest's move off its site may be false too. Orbitals are Kohn–Sham ones at the supercell's one k-point, which misses the band edges, and count from that functional's own valence-band top with no correction for the cell's charge, so they aren't transition levels. The nearest atoms needn't all be bonded.", "host_band_edges_on_r²SCAN's_structure_with_the_mean_potentials_aligned": {"r²SCAN": {"valence_band_top_eV": 0.0, "conduction_band_bottom_eV": 0.57}, "HSE06": {"valence_band_top_eV": -0.23, "conduction_band_bottom_eV": 0.69}}, "host_static_permittivity_in_r²SCAN_principal_values": [12.4, 12.4, 12.4], "r²SCAN": {"moments_and_shares": "within VASP's atomic spheres", "nearest_atoms_of_the_replaced_atom_Å": {"Si": [2.36, 2.36], "Ge": [2.39, 2.39]}, "by_charge": {"+1": {"nearest_atoms_Å": {"Si": [2.46, 2.47, 3.06], "Ge": [2.47, 2.79]}, "guest_off_its_site_Å": 0.86, "largest_move_of_a_host_atom_Å": 0.46, "the_cell's_moment_μB": 0, "highest_filled_orbital": {"eV": -0.32, "percent_on_the_guest": 12}, "lowest_empty_orbital": {"eV": 0.66, "percent_on_the_guest": 58}}, "0": {"nearest_atoms_Å": {"Si": [2.51, 2.52], "Ge": [2.51, 2.52]}, "guest_off_its_site_Å": 0.03, "largest_move_of_a_host_atom_Å": 0.15, "the_cell's_moment_μB": 1, "moment_on_the_guest_μB": 0.56, "highest_filled_orbital": {"eV": 0.04, "percent_on_the_guest": 74}, "lowest_empty_orbital": {"eV": 0.44, "percent_on_the_guest": 71}}, "-1": {"nearest_atoms_Å": {"Si": [2.5, 2.5], "Ge": [2.52, 2.52]}, "guest_off_its_site_Å": 0.02, "largest_move_of_a_host_atom_Å": 0.15, "the_cell's_moment_μB": 2, "moment_on_the_guest_μB": 1.0, "highest_filled_orbital": {"eV": 0.26, "percent_on_the_guest": 72}, "lowest_empty_orbital": {"eV": 1.08, "percent_on_the_guest": 23}}}}, "HSE06": {"moments_and_shares": "Hirshfeld's and Voronoi's, in our DFT code", "nearest_atoms_of_the_replaced_atom_Å": {"Si": [2.36, 2.36], "Ge": [2.39, 2.39]}, "by_charge": {"+1": {"nearest_atoms_Å": {"Si": [2.47, 2.47, 3.07], "Ge": [2.5, 2.78]}, "guest_off_its_site_Å": 0.84, "largest_move_of_a_host_atom_Å": 0.46, "the_cell's_moment_μB": 0, "highest_filled_orbital": {"eV": -0.36, "percent_on_the_guest": 7}, "lowest_empty_orbital": {"eV": 1.05, "percent_on_the_guest": 31}}, "0": {"nearest_atoms_Å": {"Si": [2.51, 2.51], "Ge": [2.53, 2.54]}, "guest_off_its_site_Å": 0.02, "largest_move_of_a_host_atom_Å": 0.15, "the_cell's_moment_μB": 1, "moment_on_the_guest_μB": 0.72, "highest_filled_orbital": {"eV": -0.09, "percent_on_the_guest": 51}, "lowest_empty_orbital": {"eV": 0.94, "percent_on_the_guest": 42}}, "-1": {"no_atom_moved_in_this_functional": true, "nearest_atoms_Å": {"Si": [2.5, 2.5], "Ge": [2.52, 2.52]}, "guest_off_its_site_Å": 0.02, "largest_move_of_a_host_atom_Å": 0.15, "the_cell's_moment_μB": 2, "moment_on_the_guest_μB": 1.29, "highest_filled_orbital": {"eV": 0.25, "percent_on_the_guest": 49}, "lowest_empty_orbital": {"eV": 1.47, "percent_on_the_guest": 8}}}}, "DD-RSH-CAM": {"moments_and_shares": "Hirshfeld's and Voronoi's, in our DFT code", "nearest_atoms_of_the_replaced_atom_Å": {"Si": [2.36, 2.36], "Ge": [2.39, 2.39]}, "by_charge": {"+1": {"nearest_atoms_Å": {"Si": [2.47, 2.47, 3.05], "Ge": [2.51, 2.78]}, "guest_off_its_site_Å": 0.87, "largest_move_of_a_host_atom_Å": 0.48, "the_cell's_moment_μB": 0, "highest_filled_orbital": {"eV": -0.34, "percent_on_the_guest": 7}, "lowest_empty_orbital": {"eV": 1.0, "percent_on_the_guest": 30}}, "0": {"nearest_atoms_Å": {"Si": [2.5, 2.51], "Ge": [2.54, 2.55]}, "guest_off_its_site_Å": 0.01, "largest_move_of_a_host_atom_Å": 0.15, "the_cell's_moment_μB": 1, "moment_on_the_guest_μB": 0.72, "highest_filled_orbital": {"eV": -0.1, "percent_on_the_guest": 50}, "lowest_empty_orbital": {"eV": 0.85, "percent_on_the_guest": 42}}, "-1": {"nearest_atoms_Å": {"Si": [2.49, 2.49], "Ge": [2.53, 2.53]}, "guest_off_its_site_Å": 0.03, "largest_move_of_a_host_atom_Å": 0.15, "the_cell's_moment_μB": 2, "moment_on_the_guest_μB": 1.28, "highest_filled_orbital": {"eV": 0.18, "percent_on_the_guest": 48}, "lowest_empty_orbital": {"eV": 1.38, "percent_on_the_guest": 9}}}}}, "structure": {"host": {"relaxed_in": "r²SCAN", "relaxed_by": "our DFT code", "cell": {"a": 3.886, "c": 5.493}, "sites": [["Ge", "1a", 0, 0, 0], ["Si", "1c", 0.5, 0.5, 0.5], ["Si", "2g", 0, 0.5, 0.2549]], "starting_structure": "an ordered model of a disordered alloy, made by putting other elements into a structure from the Materials Project or the Crystallography Open Database and relaxing it with the learned potential PET-OMat"}, "defect_in_r²SCAN": {"supercell_vectors_Å": [[-3.886, -7.771, -5.493], [3.886, -7.771, 5.493], [-7.771, 3.886, 5.493]], "the_16_nearest_atoms_from_the_guest_by_charge_Å": {"+1": [["Si", -2.12, -0.87, 0.88], ["Si", 2.14, -0.84, 0.9], ["Ge", 0.02, 1.22, -2.15], ["Ge", -0.01, -2.27, -1.62], ["Si", 0.03, 3.04, -0.35], ["Si", -1.91, 1.2, 2.17], ["Si", 1.96, 1.23, 2.18], ["Ge", 0.02, 1.22, 3.6], ["Si", -1.97, 3.16, 0.89], ["Si", 1.99, 3.23, 0.97], ["Si", 1.96, -2.73, 2.28], ["Si", -1.99, -2.73, 2.28], ["Si", 4.0, -0.74, -0.52], ["Si", -4.02, -0.7, -0.46], ["Si", -2.02, 1.26, -3.36], ["Si", 2.04, 1.27, -3.37]], "0": [["Si", -2.06, 0.0, 1.43], ["Ge", 0.02, -2.04, -1.47], ["Si", 2.07, 0.03, 1.44], ["Ge", 0.01, 2.07, -1.44], ["Si", 1.95, -1.94, 2.73], ["Si", 0.01, -3.88, 0.04], ["Si", -1.95, 1.97, 2.72], ["Si", -1.97, -1.95, 2.74], ["Si", 1.96, 1.99, 2.73], ["Si", -3.93, 0.0, 0.02], ["Si", -1.97, -1.95, -2.79], ["Si", -0.02, 3.93, 0.04], ["Si", -1.96, 1.97, -2.79], ["Si", 3.94, 0.03, 0.04], ["Si", 1.98, -1.94, -2.81], ["Si", 1.97, 1.98, -2.8]], "-1": [["Si", -2.05, 0.01, 1.42], ["Si", 2.04, 0.02, 1.44], ["Ge", -0.03, -2.02, -1.5], ["Ge", -0.02, 2.02, -1.5], ["Si", -0.01, -3.86, 0.01], ["Si", -0.03, 3.87, 0.0], ["Si", 1.96, -1.94, 2.73], ["Si", -1.99, -1.94, 2.73], ["Si", 1.96, 1.98, 2.72], ["Si", 3.9, 0.02, 0.03], ["Si", -1.99, 1.96, 2.72], ["Si", -3.92, 0.0, -0.01], ["Si", 1.94, -1.96, -2.84], ["Si", 1.94, 1.98, -2.85], ["Si", -1.97, 1.98, -2.85], ["Si", -1.98, -1.98, -2.84]]}}}, "notes": {"on all the methods": ["Charges from +1 to −3 were calculated, in a supercell of 48 atoms whose images lie 10.3 Å apart. There, at one mean-value k-point, away from Γ, VASP relaxed 82 defect structures with PBEsol, and then, with r²SCAN, the best at each charge that the defect held. A relaxation stops, often at its first step in the second functional, once it is predicted to gain under 4 meV more in the first or 8 meV in the second (16 after its first step), and that gain is counted. One that runs out of steps may have up to 50 meV left. The size correction (after Kumagai and Oba) uses a static permittivity of 12.4. Of the structures in PBEsol, 36 began from random distortions on the reported site, at charges of +1, 0 and −1. Where PBEsol left other forms near the best there, the lowest few were relaxed in r²SCAN too. Next, five in PBEsol began from the best structure of a nearby charge. Of the forms from PBEsol, the best with the guest on its site was also relaxed in r²SCAN, however high it lay, at +1. That stage found no clearly lower state that is counted. Since the first supercell's size can decide between close structures, three more of them, at charges of +1 and 0, were relaxed in r²SCAN in a larger one too. No clearly lower state came of that. Each of two sites of Si had its own search through the charges. The numbers here are for the site Si2, on which the defect costs least in r²SCAN, to within 0.05 eV, at a charge of 0.", "The levels on the other site are only for information, and are from r²SCAN's energies in the first supercell, counted from HSE06's valence-band top. On Si1 it costs 0.17 eV more in mid-gap, and has (+1/−1) at 0.50 eV.", "Only the nearest neighbours are listed, so longer bonds may be left out.", "An element's sites are numbered in the order in which the structure lists them.", "Every value leaves out spin–orbit coupling, which in r²SCAN narrows the host's gap by 0.04 eV (7%). It is strong in the 5d shell of Ta, so any level or spin that involves that shell is less sure.", "The host was relaxed with its symmetry kept. On a coarser k-mesh that both codes took, VASP's gap with the supercell's PAW files differs from our DFT code's in HSE06 by +0.010 eV (+1.1%), and in DD-RSH-CAM by +0.031 eV (+3.5%).", "DD-RSH-CAM's share of exact exchange comes from the electronic permittivity in r²SCAN, and wasn't made self-consistent. Fitted to the screening in the random-phase approximation on r²SCAN's bands, its inverse range is 1.23 Å⁻¹.", "The search can still miss a lower structure. In 91 settled defects of a random sample, twelve further random starting structures at each charge that they held lowered the least energy at some Fermi level by over 0.1 eV in 11, in r²SCAN's first supercell. The median of those falls was 0.4 eV (17% of the gap), and the largest 1.9 eV. Counting unstable charges too, 27 of 424 states fell by over 0.1 eV. This record's values include no such further random structures.", "To scale any error here, 0.1 eV is 11% of this crystal's gap in HSE06. The tests and other runs of ours that the methods' notes cite mostly used earlier builds of the programs."], "on r²SCAN": ["Aligned by the mean electrostatic potential, HSE06's valence-band top lies 0.23 eV below r²SCAN's, and its conduction-band bottom 0.12 eV above r²SCAN's, whose gap is 0.57 eV with the supercell's settings. Unless it is said below, a deep level stays put while those edges move, so its depth changes by that edge's shift.", "With r²SCAN, VASP also relaxed the states that are stable or nearly so in a larger supercell, of 96 atoms whose images lie 13.5 Å apart, and corrected them likewise. That changed their energies by +0.05 eV at +1, +0.16 eV at 0 and +0.16 eV at −1. In that cell they and the perfect crystal were last relaxed with four k-points in place of one, which by itself changed their energies by up to 0.10 eV. The results include those changes, while the structures and the relaxation that follows a capture are the first cell's. Any other charge takes the change of the nearest one that was repeated. Counting from the valence-band top, the first cell alone gave (+1/0) at 0.25 eV; (0/−1) at 0.70 eV. A still larger cell might move (+1/0) and the formation energy by up to as much again, either way.", "At a charge of +1, it has 2 Si at 2.46 Å and 2 Ge at 2.47 to 2.79 Å, where Si had 2 Si at 2.36 Å and 2 Ge at 2.39 Å, and lies 0.9 Å off the site. At a charge of 0, with one unpaired electron and 81% of the atoms' spin on one Ta, it has 2 Ge at 2.51 Å and 2 Si at 2.51 Å, where Si had 2 Si at 2.36 Å and 2 Ge at 2.39 Å. At a charge of −1, with two unpaired electrons and 80% of the atoms' spin on one Ta, it has 2 Si at 2.50 Å and 2 Ge at 2.52 Å, where Si had 2 Si at 2.36 Å and 2 Ge at 2.39 Å.", "These energies put the crystal 8 meV per atom above its competing phases of other formulas, which is within the functional's error, so it is taken as level with them, which narrows the chemical potentials' range or fixes them.", "At a charge of +1 the defect can capture an electron from the conduction-band bottom, which frees 0.57 eV. The atoms then move, by 12.5 amu^½ Å in mass-weighted distance, and give 0.50 eV to phonons, so the emission peaks at 0.06 eV. By the forces that set off that motion, the phonons' mean energy is 13 meV, and so the Huang–Rhys factor is 40. That makes the band 0.19 eV wide at half its height in the cold, and 0.38 eV at 300 K. The two states' parabolas cross 0.00 eV up, which is the classical barrier to capture without light. Any error in HSE06's gap passes into these energies. Stiff modes rule the phonons' mean energy, so the Huang–Rhys factor is a lower bound. This isn't the light of a transition within Ta's own d or f shells, which wasn't calculated. By these energies so much of what the capture frees goes to phonons that it would hardly give light, so its peak and width are only for information. In our tests of an earlier version of this method in GaN, emission peaks were 0.15 to 0.9 eV too low, or 4 to 26% of its gap.", "Where Ta has a partly filled d or f shell, its levels are less sure, since r²SCAN misplaces such a shell.", "With the Fermi level at the valence-band top, the formation energy is 8.86 eV at a charge of −3. By these runs that charge is never stable, and in a larger cell the defect may not keep it.", "At a charge of −2, where it isn't stable, the last carriers may be the band's own, which only so small a cell holds near the defect.", "The chemical potentials rest on energies at 0 K in r²SCAN, by our DFT code, of the elements, the host and any competing phases, each relaxed within its symmetry and searched for lower magnetic states in small cells. Those phases were picked from lists of known and predicted crystals by earlier calculations and learned potentials' estimates, so one may have been missed. Unmeasured cells that seem to be only the host with a little of the guest weren't counted."], "on HSE06": ["Our DFT code then relaxed the perfect cell and five of the defect's structures in HSE06, on the same lattice. The perfect cell's atoms hardly moved. The valence-band top and the gap of 0.91 eV are HSE06's by our DFT code for the crystal's own cell, whose atoms were relaxed likewise, but on a k-mesh and with its symmetry kept. That narrowed the gap by 0.01 eV.", "At each structure's end our DFT code searched for a lower electronic state, with the net spin free. The atoms were held in that search, so it can miss a state that is lower only once they have moved. For the states that count it found none more than 0.03 eV lower.", "With r²SCAN, VASP also relaxed the states that are stable or nearly so in a larger supercell, of 96 atoms whose images lie 13.5 Å apart, and corrected them likewise. That changed their energies by +0.05 eV at +1, +0.16 eV at 0 and +0.16 eV at −1. In that cell they and the perfect crystal were last relaxed with four k-points in place of one, which by itself changed their energies by up to 0.10 eV. HSE06 wasn't run in that cell, and its energies at those charges are given the same changes. A still larger cell might move a level by up to as much again, either way. Any other charge takes the change of the nearest one that was repeated.", "As the Fermi level rises through the gap, the defect's charge goes from +1 to 0, then −1. (+1/0) lies 0.36 eV above the valence-band top and 0.55 eV below the conduction-band bottom. (0/−1) lies 0.71 eV above the valence-band top and 0.21 eV below the conduction-band bottom.", "Counting from the valence-band top, the study from r²SCAN's energies, in HSE06's gap of 0.92 eV on r²SCAN's structure, has (+1/0) at 0.36 eV; (0/−1) at 0.70 eV.", "At a charge of +1, it has 2 Si at 2.47 Å and 2 Ge at 2.50 to 2.78 Å, where Si had 2 Si at 2.36 Å and 2 Ge at 2.39 Å, and lies 0.8 Å off the site. At a charge of 0, with one unpaired electron and 73% of the atoms' spin on one Ta, it has 2 Si at 2.51 Å and 2 Ge at 2.53 Å, where Si had 2 Si at 2.36 Å and 2 Ge at 2.39 Å. At a charge of −1, with two unpaired electrons and 64% of the atoms' spin on one Ta, it has 2 Si at 2.50 Å and 2 Ge at 2.52 Å, where Si had 2 Si at 2.36 Å and 2 Ge at 2.39 Å.", "The defect's own relaxation in HSE06 gained 0.01 eV at +1, 0.02 eV at 0, 0.00 eV at −1, 0.00 eV at −2 and 0.01 eV at −3.", "At a charge of +1 the defect can capture an electron from the conduction-band bottom, which frees 0.55 eV. The atoms then move, by 12.4 amu^½ Å in mass-weighted distance, and give 0.43 eV to phonons, so the emission peaks at 0.12 eV. By the forces that set off that motion, the phonons' mean energy is 11 meV, and so the Huang–Rhys factor is 38. That makes the band 0.16 eV wide at half its height in the cold, and 0.35 eV at 300 K. The two states' parabolas cross 0.01 eV up, which is the classical barrier to capture without light. Any error in HSE06's gap passes into these energies. Stiff modes rule the phonons' mean energy, so the Huang–Rhys factor is a lower bound. This isn't the light of a transition within Ta's own d or f shells, which wasn't calculated. By these energies so much of what the capture frees goes to phonons that it would hardly give light, so its peak and width are only for information. This hybrid's light, as it's calculated here, wasn't checked against measurement.", "Where Ta has a partly filled d or f shell, its levels are less sure, since its starting structures and spins come from semilocal functionals, and a hybrid too can misplace such a shell."], "on DD-RSH-CAM": ["Our DFT code then relaxed the perfect cell and five of the defect's structures in DD-RSH-CAM, on the same lattice. The perfect cell's atoms hardly moved. The valence-band top and the gap of 0.86 eV are DD-RSH-CAM's by our DFT code for the crystal's own cell, whose atoms were relaxed likewise, but on a k-mesh and with its symmetry kept. That narrowed the gap by 0.03 eV. DD-RSH-CAM's share of exact exchange falls from 100% at short range to 8% at long range, which is the inverse of the crystal's electronic permittivity, and is half way between at 0.4 Å.", "At each structure's end our DFT code searched for a lower electronic state, with the net spin free. The atoms were held in that search, so it can miss a state that is lower only once they have moved. For the states that count it found none more than 0.03 eV lower.", "With r²SCAN, VASP also relaxed the states that are stable or nearly so in a larger supercell, of 96 atoms whose images lie 13.5 Å apart, and corrected them likewise. That changed their energies by +0.05 eV at +1, +0.16 eV at 0 and +0.16 eV at −1. In that cell they and the perfect crystal were last relaxed with four k-points in place of one, which by itself changed their energies by up to 0.10 eV. DD-RSH-CAM wasn't run in that cell, and its energies at those charges are given the same changes. A still larger cell might move a level by up to as much again, either way. Any other charge takes the change of the nearest one that was repeated.", "As the Fermi level rises through the gap, the defect's charge goes from +1 to 0, then −1. (+1/0) lies 0.47 eV above the valence-band top and 0.39 eV below the conduction-band bottom. (0/−1) lies 0.64 eV above the valence-band top and 0.23 eV below the conduction-band bottom.", "Counting from the valence-band top, the study from r²SCAN's energies, in HSE06's gap of 0.9 eV, has (+1/0) at 0.36 eV; (0/−1) at 0.70 eV. That puts (+1/0) 0.57 eV and (0/−1) 0.22 eV below HSE06's conduction-band bottom.", "At a charge of +1, it has 2 Si at 2.47 Å and 2 Ge at 2.51 to 2.78 Å, where Si had 2 Si at 2.36 Å and 2 Ge at 2.39 Å, and lies 0.9 Å off the site. At a charge of 0, with one unpaired electron and 72% of the atoms' spin on one Ta, it has 2 Si at 2.51 Å and 2 Ge at 2.54 Å, where Si had 2 Si at 2.36 Å and 2 Ge at 2.39 Å. At a charge of −1, with two unpaired electrons and 64% of the atoms' spin on one Ta, it has 2 Si at 2.49 Å and 2 Ge at 2.53 Å, where Si had 2 Si at 2.36 Å and 2 Ge at 2.39 Å.", "The defect's own relaxation in DD-RSH-CAM gained 0.01 eV at +1, 0.02 eV at 0, 0.01 eV at −1, 0.01 eV at −2 and 0.01 eV at −3.", "At a charge of 0 the defect can capture a hole from the valence-band top, which frees 0.47 eV. The atoms then move, by 12.8 amu^½ Å in mass-weighted distance, and give 0.26 eV to phonons. Of that relaxation, 0.03 eV is the correction for the cell's size, mostly for the ions' polarisation beyond it. The motion and its forces are only those within the cell. Any error in DD-RSH-CAM's gap passes into these energies. So this capture's relaxation probably includes a step from one well to another, which one pair of parabolas doesn't describe, and no phonon energy, Huang–Rhys factor, barrier or width is given. This isn't the light of a transition within Ta's own d or f shells, which wasn't calculated. This hybrid's light, as it's calculated here, wasn't checked against measurement. In r²SCAN a larger supercell with four k-points makes the relaxation energy 180% higher. Neither cell's value is known to be right. This capture's own is the first cell's, so it and the distance, Huang–Rhys factor, barrier and emission that go with it can't be trusted. The zero-phonon line doesn't depend on it.", "Where Ta has a partly filled d or f shell, its levels are less sure, since its starting structures and spins come from semilocal functionals, and a hybrid too can misplace such a shell.", "The charge 0 is stable by only 0.09 eV, which is within this method's error, so it may not be stable at all."]}, "run_times": ["HSE06 single point, with a search for lower states, in our DFT code, 2 runs (48 atoms): 65 to 567 s each on 8 vCPUs (AMD EPYC, Intel Xeon).", "HSE06 relaxation, with a search for lower states, in our DFT code, 6 runs (48 atoms): 29 to 1,000 s each on 8 vCPUs (AMD EPYC, Intel Xeon).", "HSE06 band edges of the host in our DFT code (4 atoms): 4 s on 16 vCPUs (AMD EPYC).", "HSE06 relaxation of the host's own cell in our DFT code (4 atoms): 11 s on 8 vCPUs (Intel Xeon).", "HSE06 band edges of the host in our DFT code (4 atoms): 14 s on 8 vCPUs (Intel Xeon).", "DD-RSH-CAM single point, with a search for lower states, in our DFT code, 2 runs (48 atoms): 52 to 68 s each on 8 vCPUs (AMD EPYC, Intel Xeon).", "DD-RSH-CAM relaxation, with a search for lower states, in our DFT code, 6 runs (48 atoms): 33 to 821 s each on 8 vCPUs (AMD EPYC, Intel Xeon).", "DD-RSH-CAM band edges of the host in our DFT code (4 atoms): 4 s on 16 vCPUs (AMD EPYC).", "DD-RSH-CAM relaxation of the host's own cell in our DFT code (4 atoms): 11 s on 8 vCPUs (AMD EPYC).", "DD-RSH-CAM band edges of the host in our DFT code (4 atoms): 12 s on 8 vCPUs (Intel Xeon).", "HSE06 single point of a reference in our DFT code, 2 runs (1 to 2 atoms): 7 to 13 s each on 8 vCPUs (AMD EPYC).", "r²SCAN single point, with a search for lower states, in our DFT code, 4 runs (48 atoms): 25 to 107 s each on 8 vCPUs (AMD EPYC, Intel Xeon).", "r²SCAN single point of a reference in our DFT code, 2 runs (1 to 2 atoms): 2 to 5 s each on 8 vCPUs (AMD EPYC, Intel Xeon).", "G₀W₀ of the host in our DFT code (4 atoms): 14 s on 16 vCPUs (Intel Xeon).", "G₀W₀ of a doped supercell in our DFT code (48 atoms): 66 s on 16 vCPUs (Intel Xeon)."]}